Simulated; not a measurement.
{"formula": "ZnWO4", "space_group": "P2/c", "property": "the elastic constants, and the bulk, shear and Young's moduli", "method": {"name": "small strains, starting from the crystal as relaxed in MS2", "program": "VASP 6.6.1", "run_in": "MS2", "as_run": ["VASP strained the relaxed crystal, in MS2."], "in_general": "The cell is strained slightly along each independent direction, its atoms are relaxed, and the elastic constants are read from the stresses, in the ground state's own method and magnetic order. The moduli are Hill's means for a dense polycrystal at 0 K. They say how a perfect crystal gives at first, and nothing of when it yields or breaks. Our DFT code, VASP or ABINIT gives the forces and stresses, and our own scripts fit the constants to them. Outside our DFT code they also relax the atoms, and they correct VASP's stress for its cutoff."}, "notes": ["VASP strained the relaxed crystal, in MS2."], "structure": {"cell": {"a": 4.667, "b": 5.718, "c": 4.897, "beta": 90.77}, "sites": [["Zn", "2e", 0, 0.1806, 0.25], ["W", "2f", 0.5, 0.6818, 0.25], ["O", "4g", 0.2429, 0.124, 0.5959], ["O", "4g", 0.2827, 0.3948, 0.0641]], "relaxed_in": "MS2", "starting_structure": "a measured one from the Crystallography Open Database"}, "values": {"bulk_modulus_in_GPa": 158, "shear_modulus_in_GPa": 53, "Young's_modulus_in_GPa": 144}, "notes_on_the_results": {"notes": ["Elastic constants in GPa (atoms relaxed under strains of about 1%, x along a and y in the plane of a and b): C₁₁ = 237, C₁₂ = 112, C₁₃ = 125, C₂₂ = 207, C₂₃ = 121, C₃₃ = 295, C₄₄ = 67.0, C₅₅ = 66.7, C₆₆ = 26.1, C₁₅ = 15.1, C₂₅ = 15.5, C₃₅ = 7.5, C₄₆ = −2.2.", "A polycrystal, by Hill's mean: bulk modulus 158 GPa, shear modulus 53.3 GPa, Young's modulus 144 GPa, Poisson's ratio 0.35."]}, "run_times": {"this_calculation": ["The learned potential PET-OMat, finite-difference Hessian to precondition DFT's relaxation, 9 runs (12 atoms): 10 to 11 s each on 4 vCPUs (AMD EPYC), summing to 94 s.", "VASP, MS2 relaxation in a fixed cell for the elastic constants, 9 runs (12 atoms, 150 k-points): from 5.3 min (3 steps) to 38 min (6 steps) on 16 vCPUs, summing to 2.2 h.", "Together these used 36 vCPU-hours."]}}